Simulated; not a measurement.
{"molecule": "Y(SH)", "what": "How (sulfanyl)yttrium ionises, takes up an electron and breaks into ions, in the gas", "formula": "HSY", "ligands": {"SH": "sulfanyl"}, "about": "Each species is calculated as one molecule in vacuum, in its lowest form found. Molecules are chosen to fill series, and some have never been made.", "series": ["The ions of M(SH), in the gas", "The ions of YX, in the gas", "The ions of Y(SH)ₙ, in the gas", "Ions by the loss of SH from M(SH), in the gas", "Ions by the loss of X from YX, in the gas", "Ions by the loss of SH from Y(SH)ₙ, in the gas"], "method": {"program": "PySCF 2.15.1, with density fitting. Our own code converges most of its orbitals, by direct minimisation, moves the atoms, and does some of its sums in a faster order.", "structures": "Relaxed in ωB97X-D3(BJ) and def2-TZVP (def2-SVP on C and H past 12 atoms), with core potentials beyond Kr, and with diffuse s and p functions for an anion. Differences of its forces gave the harmonic vibrations. Hirshfeld's charges and spins rest on spherical, spin-restricted Hartree–Fock atoms in their ground configurations, with fractional fillings.", "search": "A neutral's shapes, conformers and spins were searched with the learned potential OrbMol-v2, and then with DFT. Each ion was relaxed in its likely spins, first in def2-SVP, from the neutral's structure, from forms that the potential proposed and, with up to 8 atoms, from stretched and bent ones. It's the lowest form that any start reached, even if its bonds changed. Other isomers weren't searched for, and may lie lower.", "energies": "Differences of single points on those structures, with all electrons and scalar relativity (X2C), in x2c-TZVPPall with diffuse s, p and d functions (on H, x2c-TZVPall with a diffuse s). Each electronic state is the lowest found in ωB97X-D3(BJ), and the other methods start from it. Open shells are unrestricted, and so is a singlet where that was found to lower it. The main method is ωB97M-V, whose VV10 term is added after convergence, and B2GP-PLYP is a double hybrid. Each species has the spin that is lowest in ωB97M-V, unless all three other functionals put another lower. PBE0, and r²SCAN more so, tend to spread a hole or an extra electron too widely, which makes such ions too stable. An anion counts only if it holds its electron, in ωB97M-V and at its own structure, since the energy of one that doesn't depends on the basis.", "CCSD(T)": "On BHandHLYP's determinant of the same state, in x2c-QZVPPall with diffuse s to f functions (on H, x2c-TZVPPall with diffuse s and p). The empty orbitals are cut to the natural ones with fillings over about 10⁻⁴, and MP2 adds the rest. The valence is correlated, with the outer core of groups 1 to 12 and the filled d shell of groups 13 and 14. It isn't extrapolated to a complete basis.", "shared_terms": "Every method's value includes the same spin–orbit shift, from two-component X2C with Boettger's screening, in a split-valence basis, with 30% exact and 70% non-collinear Slater exchange, whose spin part is scaled where a transition metal's spin would otherwise change. In tests that scaling itself lowered a state by up to 0.14 eV (2% of an ionisation energy), and which states had it isn't recorded. The shift can also miss much of a degenerate level's lowering, which matters most in small radicals of heavy metals. Adiabatic values and thresholds are for 0 K, with the same unscaled zero-point energies. Vertical ones have none. An affinity is positive where the anion lies below the neutral.", "neutrals_whose_search_was_refined_in_PBE0-D3(BJ)_in_dft": ["SH"]}, "checks_against_measurements": ["On 24 measured vertical ionisation energies of transition metals' compounds (d⁰ and d¹⁰ halides and oxides, metallocenes and two carbonyls), ωB97M-V is off by a mean of 0.22 eV (2.3%), which passes the limit of 5% that was set beforehand, as do its trends. It had no case like this one, so this counts as unchecked.", "On 23 measured adiabatic ionisation energies of transition metals' compounds (small oxides, carbonyls, Cp compounds and three monofluorides), ωB97M-V is off by a mean of 0.22 eV (2.9%), which passes the limit of 5% that was set beforehand, as do its trends. It had no case like this one, so this counts as unchecked.", "On 36 measured adiabatic electron affinities of transition metals' compounds (mostly oxides and carbonyls, with only two halides), ωB97M-V is off by a mean of 0.20 eV (9.8%), which passes the limit of 12% that was set beforehand, as do its trends. It had no case like this one, so this counts as unchecked.", "On 14 measured vertical detachment energies (two thirds of them of metal halides' closed-shell anions), ωB97M-V is off by a mean of 0.13 eV (2.7%), but that is too few to judge. It gave no value for 1 more. Its mean signed error is -2.0%, and its largest is 0.22 eV. Its differences between related molecules are 17% off, and 5 of the 5 that are clearly not zero have the right sign. The other methods' mean errors are PBE0-D3(BJ) 11.1% on 14, r²SCAN-D4 15.0% on 14, B2GP-PLYP-D3(BJ) 5.4% on 14, CCSD(T) 1.2% on 14.", "On 16 measured thresholds of dissociative ionisation (of halomethanes, three hydrides and three carbonyls), ωB97M-V is off by a mean of 0.25 eV (2.1%), which passes the limit of 3% that was set beforehand, as do its trends. It had no case like this one, so this counts as unchecked.", "Vertical affinities and the other thresholds have no check of their own."], "check_of_the_search": "120 of these molecules, of up to 25 atoms, were drawn at random and calculated again from other starts, with twice the search. Of 63 main-group ones, 59 kept their ionisation energies and adiabatic affinity within 0.05 eV (about 0.5% of an ionisation energy), and in 1 a value changed by over 0.2 eV or only one search found the ion. Of 57 with a transition metal, 54 kept their ionisation energies and adiabatic affinity within 0.05 eV (about 0.5% of an ionisation energy), and in none a value changed by over 0.2 eV or only one search found the ion.", "check_in_a_second_code": "Psi4 1.11 repeated ωB97M-V's single points for 56 small molecules drawn at random, from its own first guess and with no search for the electronic state. Of 99 adiabatic ionisation energies and affinities, 88 agree within 0.02 eV (about 0.2% of an ionisation energy, or 1% of an affinity), and 9 differ by over 0.1 eV. In 8 of those Psi4's total energies are the higher, as they would be if it stopped in a higher state. The median difference is 0.3 meV. ", "doubts": ["One determinant may give only part of the spin–orbit lowering of the free Y, so thresholds that produce it may be too high.", "Some of these results are doubtful; see the notes after them."], "ionisation": {"vertical_ionisation_energy": {"eV": {"ωB97M-V": 6.41, "PBE0-D3(BJ)": 6.18, "r²SCAN-D4": 5.92, "B2GP-PLYP-D3(BJ)": 6.34, "CCSD(T)": 6.5}, "agreement": "They agree on its sign, and span 0.58 eV (9% of ωB97M-V's).", "of_which_eV": {"spin–orbit": 0.0}}, "adiabatic_ionisation_energy": {"eV": {"ωB97M-V": 6.39, "PBE0-D3(BJ)": 6.16, "r²SCAN-D4": 5.9, "B2GP-PLYP-D3(BJ)": 6.33, "CCSD(T)": 6.49}, "agreement": "They agree on its sign, and span 0.59 eV (9% of ωB97M-V's).", "of_which_eV": {"zero-point": 0.0, "spin–orbit": 0.0}}, "the_ion's_relaxation_from_the_neutral's_structure_in_ωB97M-V_eV": -0.02, "the_orbital_that_is_emptied_in_ωB97M-V": {"percent_on": {"Y 5s": 81, "Y 4d": 11, "beyond the free atoms' filled and partly filled shells": 6}, "rms_radius_Å": 2.1, "without_that_electron_it_is_a": "doublet"}}, "attachment": {"vertical_electron_affinity": {"eV": {"ωB97M-V": 0.39, "PBE0-D3(BJ)": 0.67, "r²SCAN-D4": 0.9, "B2GP-PLYP-D3(BJ)": 0.4, "CCSD(T)": 0.47}, "agreement": "They agree on its sign, and span 0.51 eV (131% of ωB97M-V's).", "of_which_eV": {"spin–orbit": 0.02}}, "adiabatic_electron_affinity": {"eV": {"ωB97M-V": 0.48, "PBE0-D3(BJ)": 0.74, "r²SCAN-D4": 0.98, "B2GP-PLYP-D3(BJ)": 0.41, "CCSD(T)": 0.55}, "agreement": "They agree on its sign, and span 0.57 eV (119% of ωB97M-V's).", "of_which_eV": {"zero-point": 0.01, "spin–orbit": 0.03}}, "anion's_vertical_detachment_energy": {"eV": {"ωB97M-V": 0.5, "PBE0-D3(BJ)": 0.78, "r²SCAN-D4": 1.02, "B2GP-PLYP-D3(BJ)": 0.43, "CCSD(T)": 0.57}, "agreement": "They agree on its sign, and span 0.59 eV (118% of ωB97M-V's).", "of_which_eV": {"spin–orbit": 0.03}}, "the_ion's_relaxation_from_the_neutral's_structure_in_ωB97M-V_eV": -0.08, "the_extra_electron's_orbital_in_the_relaxed_anion_in_ωB97M-V": {"percent_on": {"Y 4d": 76, "beyond the free atoms' filled and partly filled shells": 21}, "rms_radius_Å": 1.9, "without_that_electron_it_is_a": "singlet"}}, "breaking": {"a_threshold_is": "The least energy that an electron has to bring, for two parts at rest in their lowest forms. An ion can appear later than that, since no barrier or rate of breaking is calculated, and attachment happens only at the molecule's resonances, which aren't calculated either. A negative threshold means that the step gives out energy. To break a bond into neutrals or an ion pair, an electron usually has to excite the molecule first, which can take several eV more than the energy given. Only the breaks that are listed were calculated, and another, such as one within a ligand or the loss of H2 or HX, may need less.", "breaks": [{"parts": [{"species": "Y", "name": "yttrium atom", "spins": {"Y": "doublet", "Y⁺": "singlet"}, "in_ωB97M-V_eV": {"adiabatic ionisation energy": 6.17}, "notes": ["The lowest form found of Y⁻ doesn't hold its electron in ωB97M-V."]}, {"species": "SH", "name": "sulfanyl radical", "spins": {"SH": "doublet", "SH⁺": "triplet", "SH⁻": "singlet"}, "in_ωB97M-V_eV": {"adiabatic ionisation energy": 10.39, "adiabatic electron affinity": 2.27}}], "thresholds": [{"bond dissociation energy at 0 K": "Y(SH) → Y + SH", "eV": {"ωB97M-V": 3.85, "PBE0-D3(BJ)": 3.8, "r²SCAN-D4": 3.62, "B2GP-PLYP-D3(BJ)": 3.97, "CCSD(T)": 3.94}, "agreement": "They agree on its sign, and span 0.35 eV (9% of ωB97M-V's).", "of_which_eV": {"zero-point": -0.04, "spin–orbit": -0.07}}, {"dissociative ionisation": "e⁻ + Y(SH) → Y⁺ + SH + 2 e⁻", "eV": {"ωB97M-V": 10.02, "PBE0-D3(BJ)": 10.05, "r²SCAN-D4": 9.78, "B2GP-PLYP-D3(BJ)": 10.1, "CCSD(T)": 10.05}, "agreement": "They agree on its sign, and span 0.32 eV (3% of ωB97M-V's).", "of_which_eV": {"zero-point": -0.04, "spin–orbit": -0.04}, "dissociation_energy_of_Y(SH)⁺_into_these_in_ωB97M-V_eV": 3.63}, {"dissociative ionisation": "e⁻ + Y(SH) → Y + SH⁺ + 2 e⁻", "eV": {"ωB97M-V": 14.23, "PBE0-D3(BJ)": 14.16, "r²SCAN-D4": 13.99, "B2GP-PLYP-D3(BJ)": 14.26, "CCSD(T)": 14.28}, "agreement": "They agree on its sign, and span 0.29 eV (2% of ωB97M-V's).", "of_which_eV": {"zero-point": -0.05, "spin–orbit": -0.04}, "dissociation_energy_of_Y(SH)⁺_into_these_in_ωB97M-V_eV": 7.84}, {"dissociative attachment": "e⁻ + Y(SH) → Y + SH⁻", "eV": {"ωB97M-V": 1.58, "PBE0-D3(BJ)": 1.61, "r²SCAN-D4": 1.41, "B2GP-PLYP-D3(BJ)": 1.79, "CCSD(T)": 1.69}, "agreement": "They agree on its sign, and span 0.38 eV (24% of ωB97M-V's).", "of_which_eV": {"zero-point": -0.05, "spin–orbit": -0.04}, "dissociation_energy_of_Y(SH)⁻_into_these_in_ωB97M-V_eV": 2.06}, {"ion pair": "e⁻ + Y(SH) → Y⁺ + SH⁻ + e⁻", "eV": {"ωB97M-V": 7.75, "PBE0-D3(BJ)": 7.86, "r²SCAN-D4": 7.57, "B2GP-PLYP-D3(BJ)": 7.92, "CCSD(T)": 7.8}, "agreement": "They agree on its sign, and span 0.35 eV (5% of ωB97M-V's).", "of_which_eV": {"zero-point": -0.05, "spin–orbit": -0.01}}]}], "notes": ["In ωB97M-V the lowest dissociative ionisation here is e⁻ + Y(SH) → Y⁺ + SH + 2 e⁻, at 10.02 eV. It's the lowest in the other methods too."]}, "structures": [{"species": "Y(SH)", "spin": "singlet", "spins_relaxed": ["singlet", "triplet"], "starts_relaxed": {"by the learned potential": 18, "by DFT": 10}, "in_ωB97X-D3(BJ)": {"parts": [{"part": "Y", "count": 1, "Hirshfeld_charge_e": 0.26}, {"part": "SH", "count": 1, "distances_Å": {"Y–S": 2.48}, "Hirshfeld_charge_e": -0.26}], "zero_point_energy_eV": 0.215, "harmonic_wavenumbers_cm⁻¹": "347 434 2681", "atoms_Å": "Y 0.000 0.000 0.000; S -1.389 1.360 -1.540; H -0.297 1.951 -2.066"}}, {"species": "Y(SH)⁺", "spin": "doublet", "⟨S²⟩_in_ωB97M-V": 0.75, "starts_relaxed": {"by the learned potential": 14, "by DFT": 5}, "in_ωB97X-D3(BJ)": {"parts": [{"part": "Y", "count": 1, "Hirshfeld_charge_e": 1.08, "Hirshfeld_spin": 0.97}, {"part": "SH", "count": 1, "distances_Å": {"Y–S": 2.407}, "Hirshfeld_charge_e": -0.08, "Hirshfeld_spin": 0.03}], "zero_point_energy_eV": 0.216, "harmonic_wavenumbers_cm⁻¹": "365 445 2669", "atoms_Å": "Y 0.000 0.000 0.000; S -1.348 1.334 -1.483; H -0.282 1.951 -2.039"}}, {"species": "Y(SH)⁻", "spin": "doublet", "⟨S²⟩_in_ωB97M-V": 0.75, "spins_relaxed": ["doublet", "quartet"], "starts_relaxed": {"by the learned potential": 28, "by DFT": 7}, "in_ωB97X-D3(BJ)": {"parts": [{"part": "Y", "count": 1, "Hirshfeld_charge_e": -0.56, "Hirshfeld_spin": 0.96}, {"part": "SH", "count": 1, "distances_Å": {"Y–S": 2.586}, "Hirshfeld_charge_e": -0.44, "Hirshfeld_spin": 0.04}], "zero_point_energy_eV": 0.202, "harmonic_wavenumbers_cm⁻¹": "250 395 2612", "atoms_Å": "Y 0.000 0.000 0.000; S -1.458 1.428 -1.589; H -0.328 1.987 -2.080"}}], "notes_on_the_results": {"doubts": ["In the reference determinant of B2GP-PLYP-D3(BJ), Y(SH)⁻ is a mixture of spins (⟨S²⟩ is 1.08, against 0.75 for a pure doublet), which makes B2GP-PLYP-D3(BJ) less sure.", "The methods disagree on the spin of Y⁺: the triplet is lower in PBE0-D3(BJ) and r²SCAN-D4, by up to 0.10 eV. The relaxed Y⁺ is taken as the singlet in every method.", "In ωB97M-V, Y⁺ is a mixture of spins (⟨S²⟩ is 0.51, against 0.00 for a pure singlet), and no energy is corrected for that."]}, "run_times": ["search over shapes, conformers and spins, with the learned potential OrbMol-v2 (3 atoms): 16 s on 4 vCPUs (AMD EPYC).", "ωB97X-D3(BJ) relaxations of a neutral species, with its vibrations, and its single points in four functionals and with spin–orbit coupling, and its ions at that structure, its Hartree–Fock orbitals and its dipole in small fields, in PySCF, 3 runs (1 to 3 atoms): 40 to 168 s each on 4 vCPUs (AMD EPYC).", "CCSD(T) in a quadruple-zeta basis, in PySCF, 8 runs (1 to 3 atoms): 8 to 124 s each on 4 vCPUs (AMD EPYC).", "search over the ions' shapes, conformers and spins, with the learned potential OrbMol-v2 (3 atoms): 13 s on 4 vCPUs (AMD EPYC).", "ωB97X-D3(BJ) relaxations of a cation, with its vibrations, and its single points in four functionals and with spin–orbit coupling, in PySCF, 3 runs (1 to 3 atoms): 25 to 86 s each on 4 vCPUs (AMD EPYC).", "ωB97X-D3(BJ) relaxations of an anion, with its vibrations, and its single points in four functionals and with spin–orbit coupling, in PySCF, 2 runs (2 to 3 atoms): 28 to 372 s each on 4 vCPUs (AMD EPYC).", "ωB97X-D3(BJ) relaxations of an anion, in PySCF (1 atoms): 60 s on 4 vCPUs (AMD EPYC)."]}